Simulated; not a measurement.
{"formula": "BeSiAs2", "space_group": "I-42d", "property": "vacancy", "of": {"defect": "Si vacancy", "ends_as": "As on Si's site beside a vacancy of As", "charge": 0}, "method": {"name": "r²SCAN supercell, relaxed in a fixed cell", "program": "dft", "known_error": "In 25 pure metals the vacancy's energy was 0.3 eV from the measured one on average and up to 1.1 eV off, and five vacancies other than O's in compounds with a gap were 0.2 to 1.1 eV too low; no alloy or metallic compound was checked, and of magnetic compounds only two oxides, whose O vacancies were 0.3 and 0.9 eV too high."}, "notes": ["It is in a supercell of 64 atoms that repeats every 10.7 Å.", "In the compound the chemical potential of Si is at most its element's, and wherever it is lower, the vacancy costs less by as much.", "Only the neutral defect was calculated, though in a crystal with a gap a charged one may cost less.", "The remaining notes are on the crystal's structure and ground state.", "The gap in r²SCAN is typically 20 to 30% too narrow, by our tests."], "caution": "Some of these results are doubtful; see the notes after them.", "values": {"formation_energy_with_its_atom_put_in_its_element_eV": 3.08, "element_as": "Si (space group Fd-3m)", "change_of_net_moment_muB": 0.0}, "structure": {"cell": {"a": 5.334, "c": 10.646}, "sites": [["Be", "4a", 0, 0, 0], ["Si", "4b", 0, 0, 0.5], ["As", "8d", 0.2331, 0.25, 0.125]], "relaxed_in": "r²SCAN", "starting_structure": "a calculated one from the Materials Project"}, "ground_state": {"method": "r²SCAN", "program": "dft", "energy_above_hull_meV_per_atom": 0, "magnetic_order": "none"}, "notes_on_the_results": {"notes": ["With no atom moved, it would take 3.99 eV in a run without spin, and perhaps far less with spin.", "Relaxing moves the nearest atoms: 4 As by between 2.10 Å inwards and 0.06 Å outwards. One As atom moves into the empty site and leaves its own, so the defect is an antisite beside a vacancy of As. The distances that shorten by 0.4 Å or more, to under 3.6 Å, are 3 As–As from 3.86 to 2.47 Å.", "The crystal's gap in r²SCAN is 1.32 eV, and the vacancy leaves no level deep in it, and no free electrons or holes. Its filled levels lie up to about 0.2 eV above the valence band.", "A learned potential (PET-OMat) gave DFT its first guess, and found no other low minimum by pushing the atoms around this vacancy. Five further starting structures for DFT had a new bond or two between the vacancy's anions, or one anion moved into the empty site. One of the second kind gave the lowest form. Also relaxed: the same site from its first guess, 0.70 eV higher (its largest move is As's 0.06 Å)."]}, "run_times": {"this_property": ["The learned potential PET-OMat, relaxations of a supercell with a vacancy (63 atoms, 1 defect position): 27 s on 16 vCPUs (AMD EPYC).", "r²SCAN relaxation in a fixed cell, 7 runs (63 atoms, 9 k-points): from 30 s (6 steps) to 69 s (spin-polarised, 4 steps) on 16 vCPUs, summing to 5.3 min.", "r²SCAN relaxation in a fixed cell, 4 runs (63 atoms, 9 k-points): from 81 s to 5.8 min (both of those: 9 steps) on 4 vCPUs (Intel Xeon), summing to 11 min.", "r²SCAN relaxation in a fixed cell (64 atoms, 9 k-points, 5 steps): 5 s on one H100 GPU.", "r²SCAN single point, 9 runs (63 atoms, 9 k-points, spin-polarised): 14 to 88 s each on 16 vCPUs, summing to 6.4 min.", "r²SCAN single point, 15 runs (63 atoms): from 54 s (16 k-points) to 11 min (9 k-points, spin-polarised) on 4 vCPUs, summing to 52 min.", "r²SCAN single point (63 atoms, 9 k-points, spin-polarised): 5 s on one H100 GPU.", "r²SCAN single point, 2 runs (8 atoms): 4 s (128 k-points) and 5 s (72 k-points) on 4 vCPUs (Intel Xeon 6975P-C).", "Together these used 7.4 vCPU-hours and 10 s of an H100.", "Its runs, timed or not, include those on the perfect crystal, but not any shared ones behind its element's energy."]}}